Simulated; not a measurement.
{"formula": "Ca3Sc2Ge3O12", "space_group": "Ia-3d", "property": "vacancy", "of": {"defect": "Sc vacancy", "charge": 0}, "method": {"name": "r²SCAN supercell, relaxed in a fixed cell", "program": "dft", "known_error": "In 25 pure metals the vacancy's energy was 0.3 eV from the measured one on average and up to 1.1 eV off, and five vacancies other than O's in compounds with a gap were 0.2 to 1.1 eV too low; no alloy or metallic compound was checked, and of magnetic compounds only two oxides, whose O vacancies were 0.3 and 0.9 eV too high."}, "notes": ["It is in a supercell of 80 atoms that repeats every 10.8 Å.", "In the compound the chemical potential of Sc is at most its element's, and wherever it is lower, the vacancy costs less by as much.", "Only the neutral defect was calculated, though in a crystal with a gap a charged one may cost less.", "The remaining notes are on the crystal's structure and ground state.", "The gap in r²SCAN is typically 20 to 30% too narrow, by our tests."], "caution": "Some of these results are doubtful; see the notes after them.", "values": {"formation_energy_with_its_atom_put_in_its_element_eV": 15.44, "the_same_with_no_atom_moved_eV": 16.2, "element_as": "hcp Sc (space group P6_3/mmc, ferromagnetic in r²SCAN, unlike the real metal; the moments lower that metal by about 40 meV per Sc atom)", "change_of_net_moment_muB": 1.0}, "structure": {"cell": {"a": 12.511}, "sites": [["Ca", "24c", 0.125, 0, 0.25], ["Sc", "16a", 0, 0, 0], ["Ge", "24d", 0.375, 0, 0.25], ["O", "96h", 0.0349, 0.0528, 0.6552]], "relaxed_in": "r²SCAN", "starting_structure": "a measured one from the Crystallography Open Database"}, "ground_state": {"method": "r²SCAN", "program": "dft", "energy_above_hull_meV_per_atom": 0, "magnetic_order": "none"}, "notes_on_the_results": {"notes": ["Relaxing moves the nearest atoms: 6 O by between 0.34 Å inwards and 0.19 Å outwards. That counts only the distance from the site, and the whole move is up to 1.03 Å. The distances that shorten by 0.4 Å or more, to under 3.6 Å, are 1 O–O from 3.01 to 1.47 Å, 1 Ca–O from 3.99 to 3.32 Å, 1 Ca–O from 3.99 to 3.48 Å, 1 Ge–O from 3.44 to 2.74 Å, 1 Ge–O from 3.83 to 2.80 Å, 1 O–O from 3.60 to 3.02 Å and 1 more, which may include new bonds.", "The crystal's gap in r²SCAN is 4.30 eV, and the vacancy leaves 2.0 electrons in it, about 0.5 eV above the valence band, and 1.0 empty states in it, about 0.6 eV above the valence band. Further empty levels lie down to about 0.2 eV under the conduction band, and further filled levels lie up to about 0.2 eV above the valence band.", "Many real oxides, nitrides and halides trap a hole on one or two anions beside a cation's vacancy, and a functional without exact exchange tends to spread it. So such a vacancy's empty levels may lie much deeper in the gap, and nothing here shows that it is a shallow acceptor.", "A learned potential (PET-OMat) gave DFT its first guess. It also pushed the atoms around this vacancy to look for other minima, and the lowest that it reached in that way led DFT to the form that counts. Such a search can miss a still lower one. Three further starting structures for DFT had a new bond between two of the vacancy's anions, or one anion moved into the empty site. Those gave no clearly lower form. Also relaxed: the same site from its first guess, 0.39 eV higher (its largest move is O's 0.12 Å and its highest filled level lies about 0.3 eV above the valence band); the same site from a starting structure with bonded anions, 0.66 eV higher (its largest move is O's 1.90 Å, its shortest new contact is O–O at 1.37 Å and its highest filled level lies about 0.7 eV above the valence band)."]}, "run_times": {"this_property": ["The learned potential PET-OMat, relaxations of a supercell with a vacancy (79 atoms, 1 defect position): 94 s on 16 vCPUs (AMD EPYC).", "r²SCAN relaxation in a fixed cell, 11 runs (2×2×2 k-mesh): from 18 s (79 atoms, spin-polarised, 6 steps) to 2.4 min (79 atoms, spin-polarised, 8 steps) on 16 vCPUs, summing to 13 min.", "r²SCAN single point, 15 runs: from 11 s to 2.4 min (both of those: 79 atoms, 2×2×2 k-mesh, spin-polarised) on 16 vCPUs, summing to 16 min.", "r²SCAN single point (80 atoms, 2×2×2 k-mesh): 35 s on 4 vCPUs (AMD EPYC).", "Together these used 8.0 vCPU-hours.", "Its runs, timed or not, include those on the perfect crystal, but not any shared ones behind its element's energy."]}}